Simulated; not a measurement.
{"formula": "Tl3LaTm2Se6", "space_group": "C2/m", "property": "relaxed structure and formation energy", "method": {"name": "r²SCAN+rVV10", "program": "our DFT code"}, "notes": ["A learned potential took the relaxation's first steps, and DFT finished it. No distortion of lower symmetry was looked for, except any that an order of spins or orbitals brings, so the crystal may be unstable against one.", "The values with spin–orbit coupling rest on a further run, with no atom moved. All the others leave it out. In our tests on six compounds, our DFT code and VASP differed by 0.01 eV per atom on average in the coupling's effect on the formation energy.", "The hull is built from a list of measured and predicted phases of these elements, in the same method. Most of those were relaxed by a learned potential and then loosely by DFT, which in a few left the potential's cell as it was.", "A label such as Tl1 counts that element's sites, in the structure's order.", "The formation energy is relative to hcp Tl, double hcp La, hcp Tm (taken without spin, though weak 5d moments would lower that metal by about 25 meV per atom in r²SCAN with 4f frozen) and trigonal Se.", "Our list of phases has no other structure of this formula, so none was compared.", "Tm is calculated as trivalent, with its 4f electrons held in the core, so their moment and levels are left out. Its PAW file is pslibrary's, regenerated with an added f projector that was set by agreement with VASP.", "Holding 4f in the core leaves false steps in formation energy from one lanthanide to the next. The energy above the hull mostly cancels these steps. A frozen 4f shell overstates the lanthanides' contraction. In our r²SCAN tests against measured cells, insulators' volumes were typically 2% too large with Pr or Nd and 1 to 2% too small with Dy to Tm, against 0.5% too large with Y, La or Lu. Tm's empty 4f level may really lie below the conduction band, and narrow the gap.", "The gap in r²SCAN+rVV10 is typically 20 to 30% too narrow, by our tests.", "Its values with spin–orbit coupling are our DFT code's without it, plus the changes that VASP finds in r²SCAN, since our DFT code can't add it with our PAW files that hold 4f electrons in the core."], "values": {"formation_energy_eV_per_atom": -1.605, "energy_above_hull_meV_per_atom": 8, "band_gap_eV": 1.54, "gap_is_direct": false, "least_direct_gap_eV": 1.85, "density_g_per_cm3": 7.46, "volume_Å3_per_atom": 28.99, "magnetic_order_without_4f_moments": "none", "formation_energy_with_spin_orbit_eV_per_atom": -1.572, "band_gap_with_spin_orbit_eV": 1.45, "least_direct_gap_with_spin_orbit_eV": 1.71, "dimensions_of_bonding": 3, "is_polar": false, "nearest_neighbours_Å": {"Tm–Se": 2.83, "La–Se": 2.98, "Tl–Se": 3.23}, "neighbours": {"Tl1": "6 Se (2 at 3.23 and 4 at 3.34 Å) [TlSe₆ octahedron, angles 77 to 103°]", "Tl2": "6 Se (2 at 3.24, 2 at 3.33 and 2 at 3.34 Å) [TlSe₆ octahedron, angles 77 to 105°]", "La": "6 Se (2 at 2.98 and 4 at 2.99 Å) [LaSe₆ octahedron, angles 85 to 95°]", "Tm": "6 Se (2 at 2.83 and 4 at 2.84 Å) [TmSe₆ octahedron, angles 85 to 92°]", "Se1": "2 Tm at 2.83 Å, 1 La at 2.98 Å and 3 Tl (1 at 3.23 and 2 at 3.33 Å)", "Se2": "2 Tm at 2.84 Å, 1 La at 2.99 Å and 3 Tl (1 at 3.24 and 2 at 3.34 Å)"}, "lowest_mixture_of_other_formulas": [{"formula": "TlTmSe2", "space_group": "R-3m", "share_of_atoms": 0.667, "formation_energy_eV_per_atom": -1.597, "structure_is_from": "the Materials Project"}, {"formula": "TlLaSe2", "space_group": "R-3m", "share_of_atoms": 0.333, "formation_energy_eV_per_atom": -1.645, "structure_is_by_analogy": true}], "energy_above_that_mixture_meV_per_atom": 8}, "structure": {"cell": {"a": 7.243, "b": 12.53, "c": 8.037, "beta": 107.45}, "sites": [["Tl", "2a", 0, 0, 0], ["Tl", "4g", 0, 0.3374, 0], ["La", "2d", 0, 0.5, 0.5], ["Tm", "4h", 0, 0.167, 0.5], ["Se", "4i", 0.2177, 0, 0.7035], ["Se", "8j", 0.2443, 0.325, 0.708]], "relaxed_in": "r²SCAN+rVV10", "before_relaxation": {"source": "a calculated one from the Alexandria database", "space_group": "C2/m", "cell": {"a": 7.335, "b": 12.694, "c": 8.129, "beta": 107.48}, "sites": [["Tl", "2a", 0, 0, 0], ["Tl", "4g", 0, 0.3362, 0], ["La", "2d", 0, 0.5, 0.5], ["Tm", "4h", 0, 0.1668, 0.5], ["Se", "4i", 0.2189, 0, 0.7022], ["Se", "8j", 0.2429, 0.3256, 0.7056]]}}, "notes_on_the_results": {"notes": ["Through its 6 Se, each Tl shares edges with 6 Tl, 2 La and 4 Tm, and corners with 2 La and 4 Tm. Through its 6 Se, La shares edges with 6 Tl and 6 Tm, and corners with 6 Tl. Through its 6 Se, Tm shares edges with 6 Tl, 3 La and 3 Tm, and corners with 6 Tl.", "No moments survive from a start with parallel spins.", "The band gap is indirect, from the zone-boundary point k = (0, 0, 0.5) to a point near k = (0.36, 0.9, −0.45). The least direct gap lies at the zone-boundary point k = (0, 0, 0.5). Here k is in the reciprocal axes of the conventional cell.", "In VASP's r²SCAN, the gap with spin–orbit coupling is 1.50 eV, against 1.58 eV without it."], "on_the_method": {"known_error": "On compounds with a large volume per atom in our tests, it missed measured formation enthalpies by 0.06 eV per atom and volumes by 1.7% on average. Its competing phases and elements may have used any of our builds. Put on one zero, their energies agreed within 0.13 meV per atom in nine of ten, but about one magnetic run in fifty ended in another state."}}, "run_times": {"relaxation_and_ground_state": ["The learned potential PET-OMat, first guess at the structure, which DFT may not use (12 atoms): 12 s on 4 vCPUs (AMD EPYC).", "Our DFT code, r²SCAN+rVV10 single point (12 atoms, 24 k-points, spin-polarised): 36 s on 4 vCPUs (Intel Xeon).", "Our DFT code, r²SCAN+rVV10 relaxation, 2 runs (12 atoms): 16 s (5×5×5 k-mesh, 3 steps) and 19 s (24 k-points, 6 steps) on 16 vCPUs (Intel Xeon).", "Our DFT code, r²SCAN+rVV10 single point with band energies, 3 runs (12 atoms, 24 k-points): from 9 s (bands at 37 k-points) to 16 s (bands at 77 k-points) on 16 vCPUs (Intel Xeon), summing to 38 s.", "Our DFT code, r²SCAN+rVV10 single point with band energies (12 atoms, 24 k-points, bands at 17 k-points): 25 s on 4 vCPUs (Intel Xeon)."]}}